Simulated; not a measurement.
{"material": "amorphous SiO₂/largely crystalline HfO₂ with an oxide layer of 50% Lu and 50% Pa", "family": "dipole layers between amorphous silica and largely crystalline hafnia", "design": {"dopant": "Lu", "codopant": "Pa", "share": 50}, "added_cations_1e14_per_cm2": {"Lu": 3.63, "Pa": 3.63}, "method": "Learned potentials made this structure. NEP89 quenched the two films, and PET-MAD relaxed them, and then, with every mass set to 25 u, melted the middle of the stack at 5000 K, held it at 3200 K for 4.5 ps, cooled it to 1400 K in 9 ps and then to 100 K, and relaxed it. r²SCAN at 500 eV (PAW, Γ point, dipole correction) then relaxed it for up to 12 steps, towards 0.12 eV/Å. Atoms tagged 0 stayed where the potentials put them, and those tagged 2 moved as one body. The undoped stacks' and crystalline oxides' values were calculated beforehand in the DFT code, with the same PAW files. A threshold shift is the vacuum step of a blank, which is the same stack with a layer of HfO₂, less this stack's.", "check_against_measurements": "This method missed its check: for six elements, differences between mean shifts were 0.32 V off, where 0.25 was allowed and predicting no change gives 0.44. That supports a large change's direction, and not its size. The other quantities are unchecked. No measured shift was compared for Lu. No measured shift was compared for Pa.", "limits": "There is no silicon channel, gate metal or fixed charge, and the layer was put at the interface by hand. The potentials have no explicit long-range electrostatics. PET-MAD's energies favour large dipoles more than r²SCAN's do, so it probably exaggerates differences between layers. The slab's free faces can set its gap. The melt's height is fixed by an assumed volume for each oxide, which the added thickness mostly repeats.", "note": "This is one small glass. Its step scatters from glass to glass by 0.6 to 1.2 V, depending on the layer, so only the mean of many is a prediction. A state's shares are as the DFT code divides it among the atoms, and another division would give other shares.", "zero_of_the_shifts": "The blank only adds HfO₂ to HfO₂, which should shift nothing, yet its vacuum step lies 0.26 ± 0.05 V from that of the stack with no layer, for an unknown cause. So the zero of these shifts is unsure by about that much, and those from the blank were mostly more negative than the measured ones.", "threshold_shift_of_all_cells_V": {"mean": 0.011, "standard_error": 0.061, "cells": 128, "mean_from_the_stack_with_no_layer": 0.276}, "r2SCAN": {"vacuum_step_hafnia_less_silica_eV": -2.38, "slab_gap_eV": 2.468, "highest_filled_state_shares": {"O": 0.92, "Si": 0.02, "Hf": 0.01, "Lu": 0.05, "Pa": 0.0}, "lowest_empty_state_shares": {"O": 0.13, "Si": 0.0, "Hf": 0.0, "Lu": 0.0, "Pa": 0.86}, "threshold_shift_V": 0.539, "largest_force_left_eV_per_angstrom": 0.064, "dopants": {"Lu": {"effective_coordination_number": 4.59, "oxygen_bond_angstrom": 2.161, "share_of_its_oxygens_on_Si": 0.75, "share_of_its_oxygens_on_Hf": 0.19}, "Pa": {"effective_coordination_number": 6.04, "oxygen_bond_angstrom": 2.215, "share_of_its_oxygens_on_Si": 0.27, "share_of_its_oxygens_on_Hf": 0.59}}, "Si_O_Si_bridges": 40, "oxygens_on_one_Si": 16, "O_O_bonds": 0}, "structure_from_the_learned_potentials": {"cell_angstrom": [10.5, 10.5, 30.0], "elements": "O Si O Si O O Si Si O Si O Si O O O O Si O O O O Si Si O O O Si O O O O O Si O O O O Si O O O O Si O O Si Si Si O O O Si O O Si O O O O O O Si Si O O O O O Si Si Si Si O Hf O O Hf O O O Hf Hf O O O Hf O Hf O Hf O O Hf O O O O Hf O O O O O Hf Hf O O Hf Hf O O Hf Hf O Hf O O Hf O O O O O O O O Hf O Hf O Hf O O O O O O Hf O O O Hf Hf Hf O O Lu O Lu O O Lu O O O O Pa O O Lu O Pa Pa O O O O Pa", "tags": "001110000111110001010111100110010101011101101011111100110110000000000011112222222112121111212222121111112121222222222121111222211122121211112111111111111111111111111111", "positions_angstrom": [[10.264, 2.8, 5.723], [2.263, 7.018, 7.267], [10.109, 8.535, 14.744], [6.782, 10.188, 12.8], [3.673, 6.903, 11.4], [3.798, 2.827, 8.512], [10.419, 5.594, 7.763], [8.931, 3.667, 6.232], [3.517, 6.931, 6.264], [3.581, 9.496, 15.71], [6.076, 2.06, 9.824], [4.44, 2.436, 9.958], [10.051, 4.74, 12.293], [4.113, 0.834, 10.32], [2.628, 7.058, 8.848], [5.298, 7.05, 8.088], [6.586, 6.3, 8.68], [8.196, 0.437, 13.126], [7.691, 7.498, 8.745], [8.82, 6.574, 10.975], [1.378, 5.684, 7.084], [8.995, 1.595, 13.908], [5.331, 1.294, 14.921], [9.415, 2.371, 10.267], [0.574, 0.443, 11.103], [4.754, 1.205, 6.571], [3.985, 2.627, 6.908], [6.472, 10.173, 11.184], [9.682, 1.11, 15.348], [5.816, 10.239, 8.541], [1.142, 0.468, 6.353], [3.957, 0.557, 15.46], [9.658, 3.0, 8.793], [1.27, 3.107, 11.29], [2.437, 2.69, 6.359], [2.154, 4.898, 13.181], [10.167, 6.987, 8.539], [8.648, 5.558, 12.24], [4.141, 3.525, 11.06], [5.633, 0.641, 13.477], [7.506, 3.908, 5.445], [1.598, 8.451, 10.88], [5.705, 0.459, 9.999], [3.308, 9.922, 7.663], [10.114, 2.073, 12.886], [5.055, 7.336, 6.501], [0.579, 9.573, 10.242], [9.046, 7.484, 9.644], [4.299, 8.383, 14.778], [7.267, 4.636, 12.28], [9.58, 8.926, 10.168], [1.125, 4.618, 11.916], [1.452, 8.335, 6.759], [1.031, 9.946, 8.76], [2.364, 7.059, 10.434], [6.298, 5.754, 10.107], [5.306, 8.948, 6.277], [1.44, 5.781, 10.824], [6.896, 8.744, 13.456], [5.923, 6.235, 5.635], [10.247, 4.506, 8.945], [1.723, 9.815, 7.338], [6.281, 4.722, 6.206], [6.855, 5.044, 7.696], [4.933, 3.802, 6.278], [8.547, 2.899, 7.614], [9.44, 5.187, 6.541], [0.447, 2.175, 8.208], [0.943, 2.064, 6.638], [4.836, 10.209, 7.236], [0.892, 8.192, 15.615], [0.099, 1.974, 11.349], [0.495, 5.207, 20.825], [8.979, 1.183, 20.371], [0.441, 6.309, 24.491], [0.436, 8.75, 24.553], [9.19, 2.363, 24.13], [2.187, 6.358, 22.533], [3.936, 6.308, 24.49], [2.188, 1.11, 22.549], [2.187, 7.604, 24.122], [2.221, 6.584, 20.422], [5.57, 7.908, 18.855], [9.187, 9.083, 22.74], [9.207, 8.618, 19.144], [5.69, 2.362, 24.13], [3.913, 10.453, 20.951], [5.674, 1.374, 20.408], [5.583, 10.464, 18.99], [3.956, 9.176, 19.313], [5.684, 6.362, 22.532], [0.168, 0.412, 17.77], [0.44, 4.945, 23.014], [2.188, 3.828, 22.733], [7.438, 8.751, 24.555], [0.438, 3.507, 24.549], [7.428, 10.408, 20.871], [9.188, 7.606, 24.123], [2.165, 5.282, 18.761], [1.706, 2.758, 19.326], [3.998, 7.706, 20.792], [4.753, 5.476, 13.848], [9.452, 2.935, 19.517], [0.677, 9.073, 18.818], [3.938, 10.197, 23.031], [8.033, 2.722, 14.56], [9.19, 6.358, 22.536], [9.211, 6.834, 20.42], [7.439, 10.198, 23.033], [5.689, 3.833, 22.736], [7.439, 1.065, 24.508], [2.188, 2.36, 24.131], [0.438, 10.197, 23.031], [9.192, 3.828, 22.731], [7.441, 4.945, 23.012], [0.441, 1.063, 24.507], [3.936, 8.749, 24.551], [7.52, 3.98, 19.219], [3.939, 1.063, 24.506], [1.937, 2.508, 14.728], [3.922, 2.437, 20.538], [8.164, 0.649, 18.483], [7.361, 2.482, 20.678], [5.689, 9.087, 22.743], [7.442, 3.508, 24.545], [5.688, 1.114, 22.549], [5.687, 7.605, 24.122], [5.867, 5.389, 18.735], [8.151, 1.688, 16.717], [8.457, 6.16, 13.736], [3.938, 4.944, 23.014], [2.187, 9.083, 22.74], [7.817, 3.483, 17.269], [9.189, 1.109, 22.55], [2.389, 7.933, 18.912], [7.436, 6.31, 24.486], [0.464, 8.043, 17.159], [2.245, 1.223, 20.447], [0.361, 0.26, 20.729], [4.071, 8.978, 17.155], [3.937, 3.506, 24.547], [5.72, 6.558, 20.459], [0.329, 4.24, 18.883], [7.292, 9.229, 18.94], [1.815, 7.0, 15.034], [6.488, 0.974, 16.002], [6.9, 4.504, 14.405], [9.138, 5.508, 18.898], [3.262, 6.992, 13.522], [2.393, 10.493, 18.86], [0.372, 3.327, 17.02], [8.166, 7.91, 14.86], [5.704, 2.825, 18.832], [4.086, 5.392, 16.603], [7.372, 7.757, 20.507], [7.13, 8.513, 16.92], [3.174, 4.095, 15.123], [5.073, 2.909, 14.754], [1.937, 9.583, 15.599], [5.179, 5.173, 11.614], [7.405, 5.233, 20.902], [1.243, 1.508, 16.506], [5.464, 7.119, 16.782], [6.911, 6.131, 15.803], [0.537, 7.783, 20.547], [3.193, 2.905, 16.987], [3.973, 5.156, 20.765], [3.889, 3.937, 18.833]]}, "structure_after_r2SCAN": {"cell_angstrom": [10.5, 10.5, 30.0], "elements": "O Si O Si O O Si Si O Si O Si O O O O Si O O O O Si Si O O O Si O O O O O Si O O O O Si O O O O Si O O Si Si Si O O O Si O O Si O O O O O O Si Si O O O O O Si Si Si Si O Hf O O Hf O O O Hf Hf O O O Hf O Hf O Hf O O Hf O O O O Hf O O O O O Hf Hf O O Hf Hf O O Hf Hf O Hf O O Hf O O O O O O O O Hf O Hf O Hf O O O O O O Hf O O O Hf Hf Hf O O Lu O Lu O O Lu O O O O Pa O O Lu O Pa Pa O O O O Pa", "tags": "001110000111110001010111100110010101011101101011111100110110000000000011112222222112121111212222121111112121222222222121111222211122121211112111111111111111111111111111", "positions_angstrom": [[10.264, 2.8, 5.723], [2.263, 7.018, 7.267], [9.757, 8.979, 14.15], [6.685, 10.248, 12.705], [3.615, 6.893, 11.346], [3.798, 2.827, 8.512], [10.419, 5.594, 7.763], [8.931, 3.667, 6.232], [3.517, 6.931, 6.264], [3.237, 9.741, 15.375], [6.063, 2.088, 9.821], [4.435, 2.471, 9.966], [9.888, 4.756, 12.273], [4.097, 0.874, 10.323], [2.628, 7.058, 8.848], [5.298, 7.05, 8.088], [6.586, 6.3, 8.68], [8.06, 0.561, 12.985], [7.691, 7.498, 8.745], [8.746, 6.663, 11.04], [1.378, 5.684, 7.084], [8.944, 1.61, 13.798], [5.356, 1.338, 14.796], [9.382, 2.349, 10.244], [0.612, 0.471, 11.082], [4.754, 1.205, 6.571], [3.985, 2.627, 6.908], [6.434, 10.144, 11.105], [9.601, 1.077, 15.216], [5.816, 10.239, 8.541], [1.142, 0.468, 6.353], [3.936, 0.7, 15.352], [9.658, 3.0, 8.793], [1.199, 3.185, 11.24], [2.437, 2.69, 6.359], [1.905, 4.996, 13.169], [10.167, 6.987, 8.539], [8.551, 5.682, 12.337], [4.142, 3.565, 11.084], [5.512, 0.712, 13.32], [7.506, 3.908, 5.445], [1.6, 8.48, 10.907], [5.675, 0.489, 9.966], [3.308, 9.922, 7.663], [10.097, 2.074, 12.82], [5.055, 7.336, 6.501], [0.572, 9.595, 10.238], [9.038, 7.497, 9.655], [3.948, 8.587, 14.478], [7.146, 4.81, 12.449], [9.586, 8.94, 10.163], [0.939, 4.673, 11.856], [1.452, 8.335, 6.759], [1.031, 9.946, 8.76], [2.308, 7.081, 10.399], [6.278, 5.736, 10.103], [5.306, 8.948, 6.277], [1.307, 5.872, 10.827], [6.743, 8.822, 13.416], [5.923, 6.235, 5.635], [10.247, 4.506, 8.945], [1.723, 9.815, 7.338], [6.281, 4.722, 6.206], [6.855, 5.044, 7.696], [4.933, 3.802, 6.278], [8.547, 2.899, 7.614], [9.44, 5.187, 6.541], [0.447, 2.175, 8.208], [0.943, 2.064, 6.638], [4.836, 10.209, 7.236], [0.468, 8.76, 15.145], [0.085, 1.983, 11.299], [-0.25, 5.429, 20.46], [8.284, 1.446, 20.037], [-0.279, 6.552, 24.124], [-0.284, 8.994, 24.186], [8.47, 2.606, 23.763], [1.466, 6.601, 22.166], [3.216, 6.551, 24.123], [1.468, 1.354, 22.182], [1.466, 7.847, 23.755], [1.452, 6.885, 20.066], [4.883, 8.133, 18.494], [8.467, 9.326, 22.372], [8.492, 8.753, 18.7], [4.969, 2.606, 23.763], [3.163, 10.679, 20.562], [5.011, 1.622, 20.036], [4.87, 10.703, 18.629], [3.253, 9.401, 18.901], [4.964, 6.605, 22.165], [-0.601, 0.899, 17.672], [-0.28, 5.188, 22.647], [1.467, 4.072, 22.366], [6.718, 8.994, 24.188], [-0.282, 3.75, 24.182], [6.715, 10.669, 20.54], [8.467, 7.85, 23.756], [1.434, 5.593, 18.429], [1.059, 3.039, 18.945], [3.268, 7.943, 20.382], [4.416, 5.594, 13.89], [8.746, 3.152, 19.062], [-0.136, 9.438, 18.507], [3.218, 10.44, 22.664], [8.123, 2.825, 14.488], [8.47, 6.602, 22.169], [8.476, 7.043, 20.055], [6.719, 10.442, 22.666], [4.969, 4.076, 22.368], [6.719, 1.308, 24.14], [1.468, 2.604, 23.764], [-0.282, 10.44, 22.664], [8.471, 4.072, 22.364], [6.721, 5.188, 22.645], [-0.279, 1.307, 24.14], [3.216, 8.992, 24.184], [6.819, 4.21, 18.825], [3.219, 1.306, 24.139], [1.694, 2.584, 14.63], [3.245, 2.684, 20.176], [7.478, 0.854, 18.252], [6.699, 2.746, 20.341], [4.969, 9.33, 22.376], [6.721, 3.751, 24.178], [4.968, 1.358, 22.182], [4.967, 7.848, 23.755], [5.19, 5.635, 18.406], [8.168, 1.966, 16.616], [8.474, 6.273, 13.861], [3.217, 5.188, 22.647], [1.467, 9.326, 22.373], [7.223, 3.719, 16.86], [8.469, 1.353, 22.183], [1.548, 8.318, 18.614], [6.716, 6.553, 24.118], [-0.202, 8.743, 16.636], [1.578, 1.483, 20.079], [-0.302, 0.461, 20.363], [3.414, 9.046, 16.82], [3.217, 3.749, 24.18], [5.032, 6.825, 20.105], [-0.357, 4.504, 18.499], [6.584, 9.478, 18.579], [1.388, 7.507, 14.756], [6.597, 1.036, 15.756], [6.928, 4.538, 14.63], [8.466, 5.745, 18.489], [2.858, 7.114, 13.353], [1.772, 10.878, 18.361], [-0.37, 3.406, 16.707], [7.996, 8.09, 14.854], [5.055, 3.088, 18.525], [3.494, 5.509, 16.402], [6.669, 8.028, 20.179], [6.494, 8.718, 16.632], [3.131, 4.033, 14.781], [5.1, 2.976, 14.665], [1.619, 10.066, 15.197], [5.149, 5.257, 11.641], [6.732, 5.486, 20.518], [0.922, 1.721, 16.449], [4.919, 7.262, 16.425], [6.534, 6.343, 15.722], [-0.242, 8.033, 20.248], [2.738, 3.046, 16.814], [3.266, 5.416, 20.417], [3.227, 4.242, 18.536]]}, "run_times": ["melt and quench of 2 cells with the learned potential PET-MAD, 64 runs (168 atoms): 2,762 to 5,632 s each on 4 vCPUs (AMD EPYC, Intel Xeon).", "r²SCAN relaxation, 128 runs (168 atoms): 359 to 2,607 s each on 16 vCPUs (AMD EPYC, Intel Xeon).", "HSE06 single point, 4 runs (168 atoms): 468 to 1,078 s each on 16 vCPUs (AMD EPYC, Intel Xeon)."]}